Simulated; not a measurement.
{"material": "amorphous Ho₀.₉Si₀.₁O₁.₅₅ on GaN", "family": "amorphous insulators on GaN and silicon carbide", "design": {"channel": "GaN", "host": "Ho", "guest": "Si", "share": 0.1, "nitrogen": 0}, "what": "one cell of amorphous Ho₀.₉Si₀.₁O₁.₅₅", "formula": "Ho36O62Si4", "method": "Quenched from the melt with the learned potential PET-MAD, which also gave the vibrations, and relaxed with its cell in r²SCAN (our DFT code). The gap with vibrations is from one snapshot, so its difference from the gap at rest is noisy. A gap is at Γ. It passes over one filled level for every 20 anions, and up to as many empty ones that are spread over fewer than ten atoms. The optical permittivity is from r²SCAN in VASP.", "check_against_measurements": {"summary": "Barriers for holes were compared with 18 photoemission values from three groups, mostly of simple oxides on GaN. A change of insulator within one group's values was 0.63 eV off, against 1.03 eV for predicting no change, but among the metal oxides alone it was hardly better than predicting no change. Barriers for electrons failed the same check (1.6 eV off, no better than no change), and oxynitrides, the interface's own dipole and the other properties are unchecked.", "properties": {"barrier for holes": {"bar": "missed, with an error in a change of 0.63 eV, where 0.5 was allowed and predicting no change gives 1.03", "least_change_taken_as_resolved": "0.65 eV"}}, "failed": {"barrier for electrons": "an error in a change of 1.63 eV, against a bar of 0.50 and 1.60 for predicting no change"}}, "known_limit": "Against 12 measured cases on GaN and SiC, ten of this method's conduction edges were within about 0.8 eV, as often high as low. MgO's was about 3 eV too low, and that of an oxide of Al and Ti 1.5 eV too high. So a change in the barrier for electrons between insulators was no better than predicting none. Where our DFT code holds a lanthanide's 4f shell in the core, it uses pslibrary's PAW files with an added f projector. That projector was set by agreement with VASP, so a repeat in VASP isn't wholly independent.", "caveats": ["The learned potential treated Ho as Y. DFT has Ho with its 4f shell in the core, so the edges leave out any 4f levels.", "By our own rule, a cell is partly crystallised if its cations' strongest Bragg peak is over half a perfect crystal's. Glassy ones have 0.15 to 0.4 of it, and some lie between.", "The hybrid's gaps of these glasses can miss those of real films by about 2 eV either way. Silica's is 9.9 eV against a measured 8.9 (Afanas'ev and Stesmans, 2000), and MgO's barriers on GaN are 2.3 eV for holes and 0.1 for electrons, against a measured 1.2 and 2.8 (Supardan and colleagues, 2019)."], "quench_ps": 13.8, "partly_crystallised": false, "density_g_cm3": 8.0, "optical_permittivity_zz": 3.636, "gap_ev": {"r2scan": 4.095, "hse06": 5.088, "dielectric_dependent_pbe0": 6.05, "dielectric_dependent_pbe0_with_vibrations": 5.864}, "cations": {"Ho": {"anions_around": 6.25, "median_bond_angstrom": 2.273}, "Si": {"anions_around": 4.0, "median_bond_angstrom": 1.631}}, "largest_force_left_ev_angstrom": 0.073, "structure_from_learned_potential": {"lattice_angstrom": [[11.449, 0.0, 0.0], [0.0, 11.449, 0.0], [0.0, 0.0, 11.449]], "sites_fractional": [["O", 0.8662, 0.6967, 0.8703], ["Ho", 0.9525, 0.1963, 0.2044], ["Ho", 0.4268, 0.3773, 0.6092], ["O", 0.0925, 0.6842, 0.9729], ["Ho", 0.8747, 0.046, 0.9089], ["O", 0.3197, 0.3102, 0.28], ["O", 0.465, 0.6319, 0.2908], ["Ho", 0.6461, 0.2256, 0.9631], ["O", 0.3335, 0.2138, 0.5408], ["O", 0.044, 0.8748, 0.4601], ["Ho", 0.2289, 0.6919, 0.1287], ["O", 0.9269, 0.592, 0.2265], ["O", 0.7179, 0.6268, 0.0654], ["O", 0.7596, 0.2925, 0.8025], ["Ho", 0.1781, 0.7982, 0.5823], ["Ho", 0.4307, 0.5165, 0.9046], ["O", 0.226, 0.6714, 0.4523], ["O", 0.0563, 0.9945, 0.9329], ["Ho", 0.1194, 0.5486, 0.8219], ["O", 0.3422, 0.3594, 0.8021], ["O", 0.2931, 0.6138, 0.807], ["Ho", 0.8992, 0.2826, 0.6521], ["O", 0.5645, 0.9076, 0.4323], ["Si", 0.2234, 0.5343, 0.4148], ["O", 0.7921, 0.876, 0.5165], ["O", 0.0695, 0.3309, 0.2738], ["O", 0.6715, 0.5212, 0.3021], ["O", 0.3348, 0.2496, 0.0158], ["O", 0.1886, 0.897, 0.7461], ["O", 0.565, 0.0832, 0.0903], ["Ho", 0.6949, 0.7763, 0.9367], ["Ho", 0.7225, 0.4719, 0.8293], ["Ho", 0.0349, 0.8202, 0.8614], ["O", 0.3217, 0.5274, 0.0609], ["O", 0.4588, 0.9519, 0.8856], ["O", 0.0485, 0.1664, 0.564], ["O", 0.2509, 0.1446, 0.8355], ["Ho", 0.1899, 0.9348, 0.3029], ["O", 0.6277, 0.7048, 0.4791], ["Ho", 0.7173, 0.4333, 0.1407], ["Si", 0.3486, 0.2399, 0.8741], ["O", 0.6908, 0.8135, 0.7343], ["O", 0.5328, 0.4926, 0.7215], ["O", 0.0765, 0.0964, 0.3281], ["O", 0.8364, 0.4402, 0.9895], ["Ho", 0.1091, 0.074, 0.7265], ["Ho", 0.1797, 0.2544, 0.4193], ["O", 0.9837, 0.4203, 0.7621], ["Ho", 0.9293, 0.6011, 0.0372], ["Ho", 0.7165, 0.5204, 0.4915], ["Ho", 0.4738, 0.4463, 0.3179], ["O", 0.8286, 0.3296, 0.2605], ["Ho", 0.7061, 0.2372, 0.3939], ["Ho", 0.9553, 0.4562, 0.3585], ["O", 0.7898, 0.1353, 0.5512], ["Ho", 0.4273, 0.9168, 0.092], ["O", 0.5735, 0.3777, 0.4785], ["O", 0.7413, 0.5822, 0.671], ["Ho", 0.9394, 0.0391, 0.4578], ["Ho", 0.346, 0.7978, 0.8229], ["O", 0.0774, 0.4586, 0.9947], ["O", 0.08, 0.2209, 0.0596], ["O", 0.3952, 0.7657, 0.6239], ["O", 0.0538, 0.6999, 0.703], ["Ho", 0.4443, 0.1855, 0.2046], ["Ho", 0.9652, 0.3201, 0.9286], ["O", 0.8891, 0.6274, 0.4718], ["O", 0.6695, 0.0544, 0.8481], ["Ho", 0.5601, 0.6816, 0.6814], ["O", 0.2977, 0.9296, 0.4638], ["Ho", 0.7299, 0.989, 0.6645], ["Ho", 0.2041, 0.3873, 0.1325], ["Si", 0.6826, 0.831, 0.4374], ["Ho", 0.4385, 0.0557, 0.5035], ["Ho", 0.1959, 0.0852, 0.0164], ["Ho", 0.8642, 0.7238, 0.658], ["O", 0.3013, 0.0481, 0.1724], ["O", 0.0872, 0.8, 0.2194], ["O", 0.8182, 0.1729, 0.0438], ["O", 0.7471, 0.8203, 0.3074], ["Ho", 0.7167, 0.9873, 0.163], ["O", 0.537, 0.1396, 0.3663], ["O", 0.3484, 0.4831, 0.4681], ["Ho", 0.6294, 0.6888, 0.22], ["O", 0.8156, 0.9075, 0.0237], ["O", 0.8355, 0.372, 0.4926], ["O", 0.5313, 0.0347, 0.6729], ["O", 0.9733, 0.1754, 0.8005], ["Ho", 0.9428, 0.7504, 0.3345], ["O", 0.5979, 0.8399, 0.1068], ["O", 0.5952, 0.4092, 0.9621], ["O", 0.3404, 0.8211, 0.2411], ["O", 0.2867, 0.8334, 0.0011], ["Si", 0.5289, 0.0474, 0.8135], ["O", 0.5733, 0.324, 0.1967], ["O", 0.1255, 0.4464, 0.4713], ["Ho", 0.4095, 0.7613, 0.4185], ["O", 0.91, 0.9397, 0.7366], ["O", 0.4807, 0.1806, 0.8471], ["O", 0.8205, 0.0825, 0.3046], ["O", 0.5208, 0.6938, 0.872], ["O", 0.207, 0.5383, 0.273]]}, "structure_after_r2scan": {"lattice_angstrom": [[11.141, -0.174, -0.265], [-0.174, 11.832, 0.264], [-0.265, 0.264, 11.103]], "sites_fractional": [["O", 0.883, 0.732, 0.8884], ["Ho", 0.9434, 0.2037, 0.2085], ["Ho", 0.4351, 0.3696, 0.6006], ["O", 0.1089, 0.6635, 0.9892], ["Ho", 0.879, 0.0375, 0.9105], ["O", 0.316, 0.3033, 0.281], ["O", 0.439, 0.6472, 0.2728], ["Ho", 0.6531, 0.2201, 0.9585], ["O", 0.3386, 0.2084, 0.5403], ["O", 0.0395, 0.8728, 0.4507], ["Ho", 0.2445, 0.6926, 0.1513], ["O", 0.9255, 0.589, 0.2239], ["O", 0.7134, 0.6344, 0.0683], ["O", 0.7602, 0.2874, 0.7971], ["Ho", 0.178, 0.7973, 0.5805], ["Ho", 0.4341, 0.5039, 0.9079], ["O", 0.2212, 0.6663, 0.4537], ["O", 0.0642, 0.9884, 0.9434], ["Ho", 0.1123, 0.5484, 0.8182], ["O", 0.3523, 0.3551, 0.7923], ["O", 0.2934, 0.6053, 0.8179], ["Ho", 0.9005, 0.273, 0.6492], ["O", 0.5664, 0.909, 0.4389], ["Si", 0.2254, 0.5331, 0.4223], ["O", 0.7941, 0.8725, 0.5237], ["O", 0.0643, 0.3339, 0.2811], ["O", 0.653, 0.5277, 0.2988], ["O", 0.3436, 0.2471, 0.0084], ["O", 0.1995, 0.8955, 0.7432], ["O", 0.5617, 0.0885, 0.0879], ["Ho", 0.6959, 0.7834, 0.9443], ["Ho", 0.722, 0.4594, 0.8139], ["Ho", 0.082, 0.817, 0.8898], ["O", 0.3635, 0.4952, 0.0915], ["O", 0.4606, 0.9455, 0.8823], ["O", 0.0459, 0.1635, 0.5639], ["O", 0.2506, 0.1433, 0.8288], ["Ho", 0.1812, 0.9377, 0.2959], ["O", 0.6185, 0.7048, 0.4707], ["Ho", 0.7083, 0.445, 0.1368], ["Si", 0.3546, 0.2353, 0.864], ["O", 0.6877, 0.8173, 0.7398], ["O", 0.5395, 0.492, 0.7154], ["O", 0.0772, 0.0982, 0.3294], ["O", 0.8328, 0.4475, 0.9844], ["Ho", 0.1009, 0.0623, 0.7282], ["Ho", 0.1762, 0.2493, 0.4235], ["O", 0.9722, 0.4194, 0.7559], ["Ho", 0.9325, 0.5997, 0.0349], ["Ho", 0.7178, 0.5248, 0.4928], ["Ho", 0.4524, 0.4584, 0.2893], ["O", 0.8228, 0.3361, 0.2555], ["Ho", 0.6923, 0.2525, 0.3887], ["Ho", 0.9552, 0.4569, 0.3628], ["O", 0.787, 0.1361, 0.5467], ["Ho", 0.4162, 0.9279, 0.0845], ["O", 0.5788, 0.373, 0.4795], ["O", 0.7494, 0.5982, 0.6758], ["Ho", 0.9361, 0.0349, 0.4584], ["Ho", 0.3612, 0.7841, 0.8227], ["O", 0.0771, 0.4545, 0.9885], ["O", 0.078, 0.2357, 0.0691], ["O", 0.3936, 0.7595, 0.6249], ["O", 0.0576, 0.7074, 0.717], ["Ho", 0.4417, 0.1923, 0.198], ["Ho", 0.955, 0.3203, 0.9269], ["O", 0.8891, 0.6196, 0.461], ["O", 0.675, 0.0529, 0.8447], ["Ho", 0.5644, 0.6762, 0.6817], ["O", 0.2935, 0.922, 0.4611], ["Ho", 0.7219, 0.9903, 0.6534], ["Ho", 0.196, 0.3897, 0.1385], ["Si", 0.6814, 0.83, 0.438], ["Ho", 0.4298, 0.0553, 0.4968], ["Ho", 0.1863, 0.1126, 0.0154], ["Ho", 0.8663, 0.7462, 0.6844], ["O", 0.2947, 0.0515, 0.1661], ["O", 0.0929, 0.7915, 0.2161], ["O", 0.8286, 0.1718, 0.0352], ["O", 0.7442, 0.822, 0.3064], ["Ho", 0.7089, 0.9864, 0.17], ["O", 0.5343, 0.1344, 0.3628], ["O", 0.3601, 0.4891, 0.4652], ["Ho", 0.6174, 0.693, 0.2186], ["O", 0.81, 0.9154, 0.04], ["O", 0.8313, 0.3774, 0.4945], ["O", 0.5264, 0.0313, 0.6666], ["O", 0.9851, 0.176, 0.8124], ["Ho", 0.9405, 0.7443, 0.3278], ["O", 0.584, 0.8439, 0.1035], ["O", 0.599, 0.3969, 0.9585], ["O", 0.3379, 0.8387, 0.2429], ["O", 0.2825, 0.8188, 0.9938], ["Si", 0.5295, 0.0444, 0.8102], ["O", 0.573, 0.3276, 0.2115], ["O", 0.1309, 0.4417, 0.4823], ["Ho", 0.4075, 0.7661, 0.419], ["O", 0.9142, 0.9586, 0.7265], ["O", 0.4845, 0.1735, 0.8377], ["O", 0.819, 0.0829, 0.3032], ["O", 0.5254, 0.6817, 0.8727], ["O", 0.2053, 0.5321, 0.2747]]}, "run_times": ["r²SCAN and HSE06 on the channel's crystal in our DFT code (4 atoms): 11 s on 16 vCPUs (Intel Xeon).", "melt, quench and vibrations of the glass with PET-MAD, 6 runs (102 atoms): 1,659 to 2,259 s each on 4 vCPUs (AMD EPYC).", "r²SCAN relaxation of the glass in our DFT code, 6 runs (102 atoms): 188 to 782 s each on 16 vCPUs (AMD EPYC, Intel Xeon).", "levels of the glass in our DFT code, once with HSE06 and twice with dielectric-dependent PBE0, 6 runs (102 atoms): 270 to 829 s each on 16 vCPUs (AMD EPYC, Intel Xeon).", "melt and quench of the insulator on the channel with PET-MAD, 10 runs (279 atoms): 706 to 2,506 s each on 16 vCPUs (AMD EPYC, Intel Xeon).", "r²SCAN relaxation of the stack in our DFT code, 10 runs (369 atoms): 533 to 1,353 s each on 16 vCPUs (AMD EPYC, Intel Xeon)."]}